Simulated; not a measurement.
{"formula": "La3CoBi", "space_group": "Pm", "property": "orbital make-up of the electronic states", "method": {"name": "r²SCAN+rVV10, with Löwdin's projections of the states", "program": "our DFT code", "known_error": "In our tests on 61 crystals, our DFT code and VASP agreed within 0.05 eV on a centre and 1 point on a share nine times in ten, but another choice of orbitals often changes a share by 10 to 60% of itself, and typically moves a centre by 0.1 eV, or by 0.3 for an early metal's d and 0.7 for a metal's p."}, "notes": ["Our DFT code projects the states on free atoms' orbitals, made orthogonal by Löwdin's method, and our own script averages over energy, so counts and shares are approximate.", "A shell's centre is the mean energy of the middle 80% of its filled states, over all its element's atoms, and its marks are the means around their 10% and 90% points. Its count includes its share of the bonds, so a formally empty shell has one too.", "Energies are from the Fermi level, and states are counted down to −12 eV, or −17 for La 5d, Bi 6s and Bi 6p. A shell may have gaps between its marks, so its centre is a mean and needn't be a level. Weight in a distant band can pull a mark far out, and the centre too.", "Densities of states are of both spins, and are converged to about 5%, except beside narrow peaks and in dips. Those at the Fermi level are averaged over about 0.1 eV, so beside a steep edge they take in its tail.", "The rest of the states lies in shells that aren't named, such as most elements' outer s, or in no orbital, as between the atoms. Most metals' empty p shells aren't projected on, so their neighbours' counts and shares take in part of that weight.", "The d shell of La is wide enough to take in part of the neighbours' states, so its weight in the filled states and at the Fermi level can be too high.", "The f shell of La is empty in the free atom, so its count is mixed in from other states, and its weight in the filled states and at the Fermi level depends much on the projection.", "These states are calculated without spin–orbit coupling, which would split Bi 6p.", "The remaining notes are on the crystal's structure and ground state.", "r²SCAN puts the magnetic metals Cr, Fe and Co too low in energy beside many of their compounds, so one that has been made can seem unstable, most of all where that element is among its competing phases.", "r²SCAN+rVV10 can give a metal moments that are too large, or that the real one lacks, and can choose the wrong order."], "caution": "The crystal's structure or ground state is in some doubt; see the notes after the results.", "values": {"filled_shells": {"La 5d": {"electrons_per_atom": 2.3, "centre_eV": -1.84, "lower_mark_eV": -4.2, "upper_mark_eV": -0.4}, "La 4f": {"electrons_per_atom": 0.2, "centre_eV": -1.48, "lower_mark_eV": -2.9, "upper_mark_eV": -0.3}, "Co 3d": {"electrons_per_atom": 7.9, "centre_eV": -1.96, "lower_mark_eV": -2.9, "upper_mark_eV": -0.9}, "Bi 6s": {"electrons_per_atom": 1.6, "centre_eV": -10.96, "lower_mark_eV": -11.1, "upper_mark_eV": -10.8}, "Bi 6p": {"electrons_per_atom": 3.6, "centre_eV": -2.57, "lower_mark_eV": -3.4, "upper_mark_eV": -1.5}}, "states_at_the_fermi_level_per_eV_per_atom": 0.6, "mean_states_per_eV_per_atom_in_ranges_from_the_fermi_level": {"−1.5 to 0 eV": 0.82, "−0.3 to 0 eV": 0.56, "0 to 0.3 eV": 0.82, "0 to 1.5 eV": 1.22}, "shares_at_the_fermi_level_percent": {"La 5d": 61, "Co 3d": 16, "La 4f": 7, "Bi 6p": 3, "the rest": 13}, "states_at_the_fermi_level_per_eV_per_atom_of_its_element": {"La 5d": 0.61, "La 4f": 0.067, "Co 3d": 0.47, "Bi 6s": 0.012, "Bi 6p": 0.076}}, "structure": {"cell": {"a": 8.665, "b": 4.495, "c": 8.735, "beta": 119.46}, "sites": [["La", "1a", 0, 0, 0], ["La", "1a", 0.1994, 0, 0.589], ["La", "1a", 0.5898, 0, 0.1483], ["La", "1b", 0.3598, 0.5, 0.34], ["La", "1b", 0.5926, 0.5, 0.8244], ["La", "1b", 0.8027, 0.5, 0.5761], ["Co", "1a", 0.5598, 0, 0.4558], ["Co", "1a", 0.6177, 0, 0.7427], ["Bi", "1b", 0.2418, 0.5, 0.9039], ["Bi", "1b", 0.9351, 0.5, 0.2652]], "relaxed_in": "r²SCAN+rVV10", "starting_structure": "a calculated one from the Alexandria database"}, "ground_state": {"method": "r²SCAN+rVV10", "program": "our DFT code", "energy_above_hull_meV_per_atom": 50, "magnetic_order": "antiferromagnetic"}, "notes_on_the_results": {"notes": ["Within 1.5 eV of the Fermi level the density of states, per eV and atom and averaged over about 0.1 eV, is highest (2.02) at the upper end of that range. Within 1.5 eV of the Fermi level it is lowest (0.51) at −0.10 eV.", "The remaining notes are on the crystal's structure and ground state.", "The crystal's relaxation began in space group P1 with 10 atoms in the primitive cell, and ended within 0.03 Å of the higher symmetry of space group Pm.", "Another structure of this formula, one built by analogy with a form of La₃CoSb, in space group Pnma, lies 49 meV per atom below the crystal."]}, "run_times": {"this_property": ["Our DFT code, r²SCAN+rVV10 single point with density of states, with its SCF unconverged (20 atoms, 96 k-points, 600-point k-mesh for the density of states, spin-polarised): 23 min on 16 vCPUs (Intel Xeon).", "Our DFT code, r²SCAN+rVV10 single point with density of states (20 atoms, 96 k-points, 600-point k-mesh for the density of states, spin-polarised): 39 min on 32 vCPUs (Intel Xeon).", "Together these used 27 vCPU-hours."]}}